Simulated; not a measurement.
{"title": "Diffusion of Na through CsCl-type RuSi, by Si vacancies", "series": ["Guests in CsCl-type RuSi, on the Si site", "Na in silicides, on a non-metal's site"], "method": "Plane-wave PAW DFT in our DFT code, in a neutral periodic cell of the ideal crystal, of fixed size, at 0 K, with no zero-point energy or spin–orbit coupling. The learned potential PET-OMat-S 1.0 proposed starting structures, and gives none of the values. r²SCAN relaxed them with quicker settings: a 2×2×2 k-mesh, a smearing of 0.2 eV, coarser grids, larger cores for a host's late metals, and plane waves that fade out around 390 eV. r²SCAN's energies are single points at those structures, on a 6×6×6 mesh (interpolated from a coarser one) with that cutoff at 450 eV and a search for lower electronic and magnetic states, and are extrapolated from a smearing of 0.1 eV to none. PBEsol, RPBE and optB86b-vdW gave single points on the coarse mesh, with spin only where r²SCAN has moments and with those structures stretched to each one's own lattice, and take r²SCAN's correction for the mesh.", "search": "The potential found 10 forms and tried 41 paths between them. r²SCAN then made 10 relaxations, screened the saddles that could matter by single points, and made 2 climbing-image elastic bands, from bent starts. No saddle's vibrations were calculated. The search allows one vacancy, within 5.3 Å of the guest, and at most one host atom on a wrong site, so it leaves out clusters of vacancies. This is diffusion through the perfect lattice, while in a real film grain boundaries are often much faster.", "definitions": "The migration barrier is the highest saddle of the lowest path found on which the guest can travel without end, over the defect's lowest form. The pair has to travel as a whole, so the vacancy must also get round the guest, or leave it and come back. A binding energy is positive where the two attract. The activation energies are the highest saddle over the lone guest on its site, with and without the cost of making the vacancy, and hold at low temperature while few guests are paired. But where a vacancy costs less than the binding energy, most guests on these sites are paired in equilibrium, so the one with equilibrium vacancies counts from the pair, and equals the migration barrier. Clusters aren't allowed for. A guest that prefers another sort of site has to pay that difference too. A removed host atom goes to a reservoir at either of two limits. Each is where the host meets that pure element (hexagonal close-packed Ru; diamond-cubic Si) or, if that comes first, where the other element's vacancies cost nothing. Each method has its own limits, which are named as in r²SCAN. These are outer bounds, which ignore antisites, the host's other compounds and any that the guest would form. A relaxation volume is by how much the defect would swell a free crystal, and directions are on the conventional cell's three axes.", "known_errors": "Against measurements, the main method's activation energies with equilibrium vacancies, taken at a pure element's chemical potential or midway between the two and not at these records' narrower limits, were 51% off on average (2.25 eV, and at worst 101% too high, for Mo in MoSi₂) for 10 cases in TiC, ZrC, NbC, NiAl, MoSi₂, TiSi₂, CoSi₂ and TiN, and 9 were too high. That misses our mark for the values. The other functionals erred alike. The cell's size and the search's limits explain a part. The rest, which wasn't tested, is probably that real samples are off stoichiometry, and diffuse by clusters of defects or along boundaries. So diffusion in a real film may be many decades faster. The barrier wasn't checked apart from the other terms. In tests, a final mesh 1.6 times as dense moved 9 barriers by 0.01 eV on average (0.4% of their size, and 0.03 eV at most), and 21 vacancies' formation energies by 0.03 eV on average (1.4% of their size, and 0.13 eV at most). Cells of twice the size moved 14 barriers by 0.09 eV on average (3.0% of their size, and 0.39 eV at most), and 12 vacancies' formation energies by 0.07 eV on average (2.3% of their size, and 0.29 eV at most). VASP in our DFT code's place moved 7 barriers by 0.01 eV on average (0.3% of their size, and 0.02 eV at most), and 4 vacancies' formation energies by 0.01 eV on average (0.3% of their size, and 0.02 eV at most). The search can miss a lower path or form. Of 53 routes that a test searched again, twice as hard and with other potentials, 4 ended with a saddle or a resting form over 0.1 eV lower, and 2 with one that much higher, by up to 23% of the barrier. Binding energies are less sure in proportion. The denser mesh moved 7 of them by 0.03 eV on average (9% of their size, and 0.06 eV at most), and the larger cells moved 10 by 0.04 eV (10%, and 0.14 eV at most).", "doubts": ["Some of these results are doubtful; see the notes after them."], "host": {"name": "CsCl-type RuSi", "structure": "CsCl type", "space_group": "Pm-3m (221)", "r²SCAN lattice constants, Å": [2.914, 2.914, 2.914], "r²SCAN bulk modulus, GPa": 279, "supercell": "108 sites, at least 12.36 Å from their images", "formation energy, eV per atom": {"r²SCAN": -0.65, "PBEsol": -0.71, "RPBE": -0.6, "optB86b-vdW": -0.59}, "r²SCAN mean Bader charges, e": {"Ru": -0.78, "Si": 0.78}, "r²SCAN chemical potentials, in eV from the pure elements'": {"Si-rich": {"Ru": -1.3, "Si": 0.0}}}, "values": {"migration barrier, eV": {"r²SCAN": 2.31, "PBEsol": 2.24, "RPBE": 2.07, "optB86b-vdW": 2.2}, "vacancy's formation energy, eV": {"against pure Si": {"PBEsol": 0.92, "RPBE": 0.47, "optB86b-vdW": 0.6}, "Ru-rich (where Si vacancies cost nothing)": {"r²SCAN": 0.0, "PBEsol": 0.0, "RPBE": 0.0, "optB86b-vdW": 0.0}, "Si-rich": {"PBEsol": 0.92, "RPBE": 0.47, "optB86b-vdW": 0.6}}, "activation energy with equilibrium vacancies, eV": {"Ru-rich (where Si vacancies cost nothing)": {"r²SCAN": 2.76, "PBEsol": 2.64, "RPBE": 2.36, "optB86b-vdW": 2.5}, "Si-rich": {"r²SCAN": 3.03, "PBEsol": 3.56, "RPBE": 2.83, "optB86b-vdW": 3.1}}, "binding energy of the lowest pair, eV": {"r²SCAN": -0.44, "PBEsol": -0.4, "RPBE": -0.3, "optB86b-vdW": -0.3}, "activation energy at a fixed concentration of vacancies, eV": {"r²SCAN": 2.76, "PBEsol": 2.64, "RPBE": 2.36, "optB86b-vdW": 2.5}, "r²SCAN binding energy of a pair 5.05 Å apart, partly with the quicker settings, eV": -0.56, "the path's highest hop that moves the guest": {"in which": "the guest moves 2.73 Å", "its top over the lowest pair, eV": {"r²SCAN": 2.31, "PBEsol": 2.24, "RPBE": 2.07, "optB86b-vdW": 2.2}}, "directions": "That barrier is for travel in all three dimensions."}, "rates": {"about": "Each is log₁₀ of a rate in s⁻¹, as ν exp(−E/kT) with that functional's energy. ν is 7.1 THz, the frequency in a sine-shaped well of the limiting hop's r²SCAN height, length and mass. That leaves out the entropy and the number of equivalent hops, which can add two or more decades, and an error of 0.1 eV is 0.75 decades at 400 °C.", "one pair's passages over the highest saddle": {"100 °C": {"r²SCAN": -18.4, "PBEsol": -17.5, "RPBE": -15.1, "optB86b-vdW": -16.8}, "400 °C": {"r²SCAN": -4.5, "PBEsol": -3.9, "RPBE": -2.6, "optB86b-vdW": -3.6}, "800 °C": {"r²SCAN": 2.0, "PBEsol": 2.3, "RPBE": 3.1, "optB86b-vdW": 2.5}}}, "the lowest form, in r²SCAN": {"form": "The guest is on a site of Si, 0.0 Å from its centre. Empty site: Si (4.1 Å from the guest).", "guest's nearest atoms' distances, Å": {"Ru": [2.62, 2.62, 2.63, 2.63, 2.63, 2.63, 2.63, 2.63], "Si": [2.85, 2.85, 2.87, 2.87, 2.87, 2.87]}, "guest's Bader charge, e": 0.75, "guest's Bader volume, Å³": 5.8, "guest's moment, μB": 0.0, "relaxation volume, Å³": -3.4, "atoms around the guest (x y z from it, Å)": "Ru 1.49 -1.54 1.50; Ru 1.50 1.55 1.50; Ru -1.52 -1.52 -1.52; Ru -1.52 1.52 -1.52; Ru 1.52 -1.51 -1.53; Ru -1.52 -1.51 1.53; Ru 1.52 1.51 -1.52; Ru -1.52 1.51 1.53; Si 0.03 -2.85 0.03; Si 0.03 2.85 0.03; Si 0.00 0.00 -2.87; Si 0.10 0.00 2.87; Si -2.87 0.00 0.01; Si 2.87 0.00 0.11"}, "the highest saddle, in r²SCAN": {"on a hop in which": "the guest moves 2.73 Å", "guest's nearest atoms' distances, Å": {"Ru": [2.36, 2.36, 2.36, 2.36]}, "guest's Bader charge, e": 0.73, "guest's Bader volume, Å³": 6.7, "guest's moment, μB": 0.0, "relaxation volume, Å³": 2.4, "atoms around the guest (x y z from it, Å)": "Ru 1.67 0.00 -1.67; Ru 1.67 0.00 1.67; Ru -1.67 0.00 1.67; Ru -1.67 0.00 -1.67; Si 2.85 1.43 0.00; Si 2.85 -1.43 0.00; Si -2.85 1.43 0.00; Si -2.85 -1.43 0.00; Si 0.00 1.43 2.85; Si 0.00 -1.43 2.85; Si 0.00 1.43 -2.85; Si 0.00 -1.43 -2.85"}, "path": {"about": "Energies here are r²SCAN's with the quicker settings, over form A, which is the lowest with the final ones. These hops can be repeated without end, and each round advances the guest by 2.06 Å along [1 0 -1] on average.", "forms": {"A": {"energy, eV": 0.0, "form": "The guest is on a site of Si, 0.0 Å from its centre. Empty site: Si (4.1 Å from the guest)."}, "B": {"energy, eV": 0.42, "form": "The guest is on a site of Si, 0.09 Å from its centre. Empty site: Si (2.8 Å from the guest)."}}, "hops": [{"from": "A", "to": "B", "in which": "an atom of Si moves 2.72 Å", "top, eV": 1.89}, {"from": "B", "to": "B", "in which": "the guest moves 2.73 Å", "top, eV": 2.23}, {"from": "B", "to": "A", "in which": "an atom of Si moves 2.72 Å", "top, eV": 1.89}]}, "notes_on_the_results": {"doubts": ["In r²SCAN the guest and a vacancy on the Si sites still repel by 0.56 eV when 5.05 Å apart. If that comes from the cell's size, that site's solution, binding and activation energies are off by up to as much."]}, "run_times": ["r²SCAN relaxation of the perfect supercell, in our DFT code (108 atoms): 90 s on 16 vCPUs (Intel Xeon).", "r²SCAN single points at the full cutoff, on the fine mesh with a search for lower electronic states, and on the coarse mesh, in our DFT code, 5 runs (107 to 108 atoms): 39 to 42 s each on one H100.", "single points in PBEsol, RPBE, optB86b-vdW, in our DFT code, 4 runs (107 to 108 atoms): 10 to 15 s each on one H100.", "relaxations of a reference crystal or molecule in each functional, in our DFT code, 8 runs (2 to 8 atoms): 6 to 15 s each on 8 vCPUs (AMD EPYC).", "a search for forms and paths with the learned potential PET-OMat-S 1.0, which only proposes structures (107 atoms): 336 s on 8 vCPUs (Intel Xeon).", "a stretch of the search for the lowest path, which is many r²SCAN relaxations and elastic bands, in our DFT code (107 atoms): 50 s on one H100.", "a search for single sites' forms with the learned potential PET-OMat-S 1.0, which only proposes structures, 2 runs (107 to 108 atoms): 49 to 144 s each on 4 vCPUs (AMD EPYC, Intel Xeon).", "r²SCAN relaxations of one site, in our DFT code, 2 runs (107 to 108 atoms): 34 to 81 s each on 8 vCPUs (AMD EPYC)."]}